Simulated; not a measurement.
{"formula": "Ti4Fe2O", "space_group": "Fd-3m", "property": "magnetocrystalline anisotropy and orbital moments", "method": {"name": "r²SCAN with spin–orbit coupling, by second variation with a local stand-in for r²SCAN's exchange–correlation kernel in the spins' response", "program": "dft", "known_error": "We haven't tested its orbital moments against measurements."}, "notes": ["Orbital moments are means over a site's atoms, within atomic spheres, in second variation, and positive where parallel to the atom's spin.", "The finest k-mesh has 125 points, with 197 empty bands and a smearing of 0.1 eV.", "An element's sites are numbered as they come in the structure.", "The remaining notes are on the crystal's structure and ground state.", "r²SCAN can give a metal moments that are too large, or that the real one lacks, and can choose the wrong order."], "values": {"anisotropy_constant_MJ_per_m3": null, "spin_magnetisation_T": 0.19, "orbital_moments_μB": {"spins along a": {"Ti1": -0.008, "Ti2": -0.007, "Fe": 0.035}}}, "structure": {"origin_choice": 2, "cell": {"a": 11.317}, "sites": [["Ti", "16c", 0, 0, 0], ["Ti", "48f", 0.438, 0.125, 0.125], ["Fe", "32e", 0.2087, 0.2087, 0.2087], ["O", "16d", 0.5, 0.5, 0.5]], "relaxed_in": "r²SCAN", "starting_structure": "a measured one from the Crystallography Open Database"}, "ground_state": {"method": "r²SCAN", "program": "dft", "energy_above_hull_meV_per_atom": 25, "magnetic_order": "ferrimagnetic"}, "notes_on_the_results": {"notes": ["Spin–orbit coupling is added to the collinear state by second variation. In r²SCAN the spin moments within atomic spheres are Ti1 −0.54, Ti2 −0.32, Fe 2.01 μB.", "The crystal and its order are cubic, so to second order in the coupling no direction is favoured. The fourth-order constant that is left isn't calculated. In a metal it is usually some hundredths of a MJ/m³, but can be much more where an atom has a large orbital moment."]}, "run_times": {"this_property": ["r²SCAN single point with force-theorem magnetic anisotropy (28 atoms, 5×5×5 k-mesh, spin-polarised): 58 s on 16 vCPUs (AMD EPYC)."]}}